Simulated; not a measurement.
{"formula": "TiNi3", "space_group": "P6_3/mmc", "property": "Seebeck coefficient against doping and temperature", "of": {"carriers": "holes"}, "method": {"name": "Boltzmann equation at a constant relaxation time, on HSE06's bands with spin–orbit coupling, as our own script fitted them to its levels and r²SCAN's", "program": "The DFT code and BoltzTraP2 26.3.1", "known_error": "In our tests on five undoped semimetals at 300 K, it had the wrong sign in two, and missed the measured coefficients by 8 to 79 μV/K, while it gave another, Fe₂VAl, a false gap of about 1 eV. In later tests with the DFT code on ScAs and WSi₂, whose bands overlap by over 1 eV, it had the right signs, and missed their small coefficients by up to 7 μV/K. Our only test on a doped crystal whose bands overlap by over 0.1 eV in r²SCAN was Cu₃SbSe₄, which is really a semiconductor, and there it missed measured coefficients by up to 370 μV/K."}, "notes": ["BoltzTraP2 interpolated the bands from 673 k-points that symmetry leaves distinct, and misses further points near the edges by about 3 meV.", "Each mass is that of one parabolic band with as many holes and the same conductivity or Seebeck coefficient. Those are of the holes alone, and count the undoped crystal's own among them.", "The values without an axis are for grains of all orientations side by side.", "While one sign of carrier conducts, the coefficient depends on how the relaxation time changes with energy, and not on its length. The second set of values has scattering in proportion to the density of states, which in doped crystals missed measurements by more, nearly always falling short, and sometimes had the wrong sign. Among undoped semimetals it had the measured sign in CoSi, NbP, NbAs, TaAs and ScAs, but on r²SCAN's bands not in Fe₂VAl.", "Doping only moves the Fermi level in the static crystal's bands, which is crude at 10²¹ per cm³. Phonon drag and polarons are left out, and whether the crystal can be so doped or so heated isn't calculated."], "caution": "Some of these results are doubtful; see the notes after them.", "values": {"net_doping_per_cm3": [1e+18, 1e+19, 1e+20, 1e+21], "seebeck_coefficient_microvolt_per_K": {"300 K": [11, 11, 11, 12], "600 K": [19, 19, 19, 22], "900 K": [26, 26, 26, 29]}, "seebeck_coefficient_with_scattering_by_density_of_states_microvolt_per_K": {"300 K": [37, 37, 38, 44], "600 K": [82, 82, 83, 94], "900 K": [113, 113, 113, 104]}, "seebeck_coefficient_by_axis_microvolt_per_K": {"a": {"300 K": [20, 20, 20, 18], "600 K": [34, 34, 34, 32], "900 K": [43, 43, 43, 40]}, "c": {"300 K": [-3, -3, -2, 1], "600 K": [-5, -5, -4, 3], "900 K": [-3, -3, -2, 6]}}, "conductivity_over_relaxation_time_1e18_per_ohm_m_s": {"300 K": [130, 130, 130, 150], "600 K": [140, 140, 140, 160], "900 K": [140, 150, 150, 160]}, "conductivity_over_relaxation_time_by_axis_1e18_per_ohm_m_s": {"a": {"300 K": [120, 120, 120, 150], "600 K": [130, 130, 130, 160], "900 K": [130, 130, 140, 160]}, "c": {"300 K": [160, 160, 160, 160], "600 K": [160, 160, 160, 160], "900 K": [170, 170, 170, 170]}}, "undoped_seebeck_coefficient_microvolt_per_K": {"300 K": 11, "600 K": 19, "900 K": 26}, "undoped_seebeck_coefficient_with_scattering_by_density_of_states_microvolt_per_K": {"300 K": 37, "600 K": 82, "900 K": 113}, "undoped_seebeck_coefficient_by_axis_microvolt_per_K": {"a": {"300 K": 20, "600 K": 34, "900 K": 43}, "c": {"300 K": -3, "600 K": -5, "900 K": -3}}, "undoped_conductivity_over_relaxation_time_1e18_per_ohm_m_s": {"300 K": 130, "600 K": 140, "900 K": 140}, "undoped_conductivity_over_relaxation_time_by_axis_1e18_per_ohm_m_s": {"a": {"300 K": 120, "600 K": 130, "900 K": 130}, "c": {"300 K": 160, "600 K": 160, "900 K": 170}}, "undoped_carriers_of_each_sign_per_cm3": {"300 K": 1.4e+21, "600 K": 1.4e+21, "900 K": 1.5e+21}, "fermi_level_below_the_valence_band_top_eV": {"300 K": [0.58, 0.58, 0.59, 0.67], "600 K": [0.59, 0.59, 0.6, 0.68], "900 K": [0.6, 0.6, 0.61, 0.7]}, "conductivity_mass_in_electron_masses": {"300 K": [0.4, 0.4, 0.4, 0.35], "600 K": [0.38, 0.38, 0.38, 0.35], "900 K": [0.37, 0.37, 0.36, 0.34]}, "seebeck_mass_in_electron_masses": {"300 K": [1.2, 1.2, 1.2, 1.1], "600 K": [1.0, 1.0, 1.0, 0.96], "900 K": [0.9, 0.9, 0.9, 0.83]}, "highest_power_factor_over_relaxation_time_1e10_W_per_m_K2_s": {"300 K": 2.2, "600 K": 7.5, "900 K": 13}, "doping_at_that_power_factor_per_cm3": {"300 K": 1e+21, "600 K": 1e+21, "900 K": 1e+21}, "seebeck_coefficient_at_that_power_factor_microvolt_per_K": {"300 K": 12, "600 K": 22, "900 K": 29}, "overlap_of_these_bands_eV": 0.82}, "structure": {"cell": {"a": 5.053, "c": 8.237}, "sites": [["Ti", "2a", 0, 0, 0], ["Ti", "2c", "1/3", "2/3", 0.25], ["Ni", "6g", 0.5, 0, 0], ["Ni", "6h", 0.8278, 0.6556, 0.25]], "relaxed_in": "r²SCAN", "starting_structure": "a measured one from the Crystallography Open Database"}, "ground_state": {"method": "r²SCAN", "program": "dft", "energy_above_hull_meV_per_atom": 0, "magnetic_order": "none"}, "notes_on_the_results": {"notes": ["The bands are r²SCAN's, corrected by a fit to HSE06's own levels at 62 k-points. Near the edges the fit misses a point that is left out of it by about 21 meV, on average.", "The bands have an overlap of 0.82 eV, against an overlap of 0.56 eV in r²SCAN with spin–orbit coupling. A narrow gap or an overlap can change much with the method, and these results with it. HSE06 was made self-consistent on a thin k-mesh, which can widen a narrow gap by about 0.05 eV.", "Within 0.3 eV of their top, the valence bands have maxima at a point near k = (0, 0, 0.29) (2 valleys) and at a point near k = (0.11, 0, 0) (6 valleys). Here k is in the reciprocal axes of the conventional cell. Near the valence band's top the fit misses one of HSE06's own levels by 32 meV, so a valley there may be only the fit's, and the holes' masses and coefficients may be well off. Valleys with a barrier of under 15 meV between them count as one.", "If the real crystal has a gap, even HSE06 may leave it too narrow or closed, since the structure was relaxed without one, which can move the bonds that set it.", "The undoped crystal's own electrons and holes change the coefficient by 10 μV/K or more up to 10²⁰ per cm³ at 300 K, up to 10²¹ at 600 K and up to 10²¹ at 900 K, and the second set's often at heavier doping and lower temperature too. Those values hang on the overlap, and on giving electrons and holes the same relaxation time.", "The undoped values hang on the overlap, and the coefficient above all on the assumption that electrons and holes have the same relaxation time.", "The highest power factor is sought among the dopings of 10¹⁷ to 10²¹ per cm³ that give the coefficient the carriers' own sign, and leave the Fermi level within 0.5 eV of the overlap. At 300, 600 and 900 K it is still rising at one of those limits. At 300, 600 and 900 K its coefficient is under 100 μV/K in size, so the carriers' own conduction of heat would leave a poor thermoelectric."]}, "run_times": {"this_property": ["r²SCAN+SOC single point with band energies, 19 runs (16 atoms, 320 k-points): from 29 s (bands at 30 k-points) to 70 s (bands at 44 k-points) on 16 vCPUs (AMD EPYC), summing to 15 min.", "Gaussian-process model of a hybrid's correction to the bands, 5 runs: 2 to 5 s each on 4 vCPUs (AMD EPYC), summing to 16 s.", "HSE06+SOC single point with band energies, 9 runs (16 atoms, 32 k-points, bands at 6 k-points, light settings): 6.8 to 15 min each on 32 vCPUs (AMD EPYC), summing to 73 min.", "BoltzTraP2, band interpolation and Boltzmann transport (16 atoms, 27 bands, 673 irreducible k-points): 49 s on 4 vCPUs (AMD EPYC).", "BoltzTraP2, band interpolation and search for valleys (16 atoms, 27 bands, 673 irreducible k-points): 27 s on 4 vCPUs (AMD EPYC).", "Together these used 43 vCPU-hours."]}}